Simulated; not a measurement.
{"formula": "Np2ONS", "space_group": "P3m1", "property": "Mössbauer parameters", "of": {"nucleus": "237Np"}, "method": {"name": "r²SCAN", "program": "dft", "known_error": "In our tests its isomer shifts missed 6 measured ones by 6 mm/s on average, of a range of 92."}, "notes": ["The parameters are for atoms at rest. They are calculated with harder PAW data than usual. Velocities are for the γ ray of 59.54 keV. The coupling is eQVzz, for the ground level's tabulated quadrupole moment Q of +3886 mb (Stone, IAEA, INDC(NDS)-0833, 2021). A site's number counts its element's sites in the structure's order.", "The isomer shift is against NpAl₂, from the density at the nucleus by a straight line that is fitted to the measured shifts of 6 sites. So few sites, of which only one is in a metal, make the known error itself unsure. The one of Np(VI) was missed by 16 mm/s when it was left out of the fit. We haven't compared this nucleus's calculated couplings with measured ones.", "Spin–orbit coupling is left out, which can move the gradients at and beside Np. In our tests it moved some heavy elements' by next to nothing, and Bi's in Bi₂Se₃ by over half.", "The gradients are those of the magnetic state, whose order, uneven filling of the orbitals or slight distortion can give a site a gradient or an asymmetry that the structure's symmetry forbids.", "The remaining notes are on the crystal's structure and ground state.", "A partly filled 5f shell has several states in r²SCAN, and a calculation can end in one that is up to 0.1 eV per atom above the lowest, with another gap and another ranking of the magnetic orders.", "The ground state's moments on neptunium are the spins alone, without the orbital moments that spin–orbit coupling brings. The real moments on neptunium, and their order, may be quite different, or they may vanish.", "r²SCAN puts the filled 5f levels of neptunium too high and the empty ones too low, so the real gap may be much wider than r²SCAN's.", "The ground state's two gaps alone don't show whether spin–orbit coupling has inverted the bands.", "With spin–orbit coupling a gap in r²SCAN is usually too narrow, unless the bands are inverted, so it needn't be nearer the real one than the gap without.", "r²SCAN can choose the wrong magnetic order, or give one to a crystal that really has none."], "values": {"sites": {"Np1": {"isomer_shift_mm_per_s": -2, "quadrupole_coupling_mm_per_s": null}, "Np2": {"isomer_shift_mm_per_s": 14, "quadrupole_coupling_mm_per_s": null}}, "mean_isomer_shift_mm_per_s": 6}, "structure": {"cell": {"a": 3.894, "c": 6.658}, "sites": [["Np", "1a", 0, 0, 0], ["Np", "1b", "1/3", "2/3", 0.4307], ["O", "1a", 0, 0, 0.343], ["N", "1b", "1/3", "2/3", 0.0849], ["S", "1c", "2/3", "1/3", 0.7095]], "relaxed_in": "r²SCAN", "starting_structure": "a guess, made by putting other elements into another crystal's structure, and relaxing or resizing it with learned potentials"}, "ground_state": {"method": "r²SCAN", "program": "dft", "energy_above_hull_meV_per_atom": 0, "magnetic_order": "ferromagnetic"}, "notes_on_the_results": {"notes": ["At Np1 the calculation gives a quadrupole coupling eQVzz of +23.83 mm/s, from Vzz = +12.2 along c (towards a neighbouring O) and η = 0, with Vzz in 10²¹ V/m².", "At Np2 the calculation gives a quadrupole coupling eQVzz of +14.01 mm/s, from Vzz = +7.16 along c (towards a neighbouring N) and η = 0, with Vzz in 10²¹ V/m².", "No quadrupole coupling is given as a value, since the f shell may be partly filled, and this calculation can't be relied on for which of its orbitals are filled.", "No hyperfine field is given, since at Np it usually comes mostly from the 5f electrons' orbital moment, which needs spin–orbit coupling."]}, "run_times": {"this_property": ["r²SCAN single point with electric field gradients (5 atoms, 576 k-points, spin-polarised, 800 eV cutoff): 3.4 min on 4 vCPUs (Intel Xeon)."]}}